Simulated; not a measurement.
{"formula": "BaTe4O9", "space_group": "C2/c", "property": "point defect", "of": {"defect": "interstitial Ba"}, "method": {"name": "DD-RSH-CAM supercell at one k-point, with the atoms held where r²SCAN left them after a search in PBEsol, and corrected for its size", "program": "VASP 6.6.1, with our DFT code for the band gap and the permittivities, and pydefect 0.10.1 for the correction"}, "notes": ["Charges from +2 to 0 were calculated, in a supercell of 112 atoms whose images lie 9.1 Å apart. There, at one mean-value k-point, away from Γ, VASP relaxed seven defect structures with PBEsol, and then, with r²SCAN, the best at each charge that the defect held. A relaxation stops, often at its first step in the second functional, once it is predicted to gain under 4 meV more in the first or 8 meV in the second, and that gain is counted. One that runs out of steps may have up to 50 meV left. The size correction (after Kumagai and Oba) uses a static permittivity of 10 to 32 by axis.", "VASP then ran DD-RSH-CAM on four of the defect's structures and on the perfect cell, with the atoms held. Those are the states that were stable in r²SCAN or might become so, and the hybrid hasn't tested any other charge. The valence-band top is the perfect cell's highest level, moved by r²SCAN's step from its k-point to the true top, and the gap of 5.4 eV is DD-RSH-CAM's by our DFT code. These values leave out spin–orbit coupling, which narrows the ground state's gap by 0.07 eV. DD-RSH-CAM's share of exact exchange falls from 100% at short range to 24% at long range, which is the inverse of the crystal's electronic permittivity, and is half way between at 0.4 Å.", "The exact exchange is cut off at 7.7 Å, the radius of a sphere of the supercell's volume, but the nearest images lie only 9.1 Å apart. A bond's or an ion's electrons spread over an Å or two, so they partly exchange with their own copies, which lowers the valence band, and can put a level in DD-RSH-CAM too high in the gap by perhaps 0.2 eV.", "Only its likeliest places were calculated, so a lower one may have been missed.", "The remaining notes are on the crystal's structure and ground state.", "The gap in r²SCAN is typically 20 to 30% too narrow, by our tests."], "caution": "Some of these results are doubtful; see the notes after them.", "values": {"stable_charges": null, "transition_levels": null}, "structure": {"cell": {"a": 19.693, "b": 4.55, "c": 23.294, "beta": 113.13}, "sites": [["Ba", "8f", 0.2089, 0.2174, 0.1596], ["Te", "8f", 0.0398, 0.323, 0.6528], ["Te", "8f", 0.0831, 0.348, 0.5086], ["Te", "8f", 0.1129, 0.1727, 0.2813], ["Te", "8f", 0.197, 0.0159, 0.4498], ["O", "8f", 0.0064, 0.4975, 0.0566], ["O", "8f", 0.0602, 0.2833, 0.1822], ["O", "8f", 0.0906, 0.2145, 0.746], ["O", "8f", 0.1128, 0.2611, 0.4349], ["O", "8f", 0.1261, 0.2633, 0.6412], ["O", "8f", 0.1361, 0.311, 0.0321], ["O", "8f", 0.1672, 0.0651, 0.8607], ["O", "8f", 0.203, 0.2355, 0.2763], ["O", "8f", 0.2383, 0.1782, 0.551]], "relaxed_in": "r²SCAN", "starting_structure": "a measured one from the Crystallography Open Database"}, "ground_state": {"method": "r²SCAN", "program": "our DFT code", "energy_above_hull_meV_per_atom": 0, "magnetic_order": "none"}, "notes_on_the_results": {"notes": ["Its levels in DD-RSH-CAM aren't settled, since the exact exchange reaches too far for a supercell of this shape.", "Counting from the valence-band top, the study from r²SCAN's energies, in HSE06's gap of 4.3 eV, has (+2/+1) at 2.54 eV; (+1/0) unsettled at 3.27 eV. That puts (+2/+1) 1.76 eV below HSE06's conduction-band bottom. That study's energy at a charge of +1 isn't plain r²SCAN's, whose self-interaction tends to spread a carrier. The trapped electron's energy is taken from its orbital, as calculated in the same structure without that carrier.", "These further numbers aren't settled. By DD-RSH-CAM's own states, at +2, +1 and 0, (+2/0) lies 1.69 eV below the conduction-band bottom, and the metastable (+2/+1) lies 1.49 eV below the conduction-band bottom."], "on_the_method": {"known_error": "This sort of defect wasn't checked systematically, but donors' levels deeper than 0.1 eV were 0.4 eV from measured ones on average, and anion vacancies' 0.2 eV."}}, "run_times": {"this_property": ["Our DFT code, r²SCAN DFPT permittivity and Born charges with their ground state (56 atoms, 12 k-points, further k-points of its own for the field's response): 67 s on 16 vCPUs (AMD EPYC).", "Our DFT code, RPA@r²SCAN dielectric matrix at one q-point with its ground state (56 atoms, 3 k-points, 4,004 empty bands, 100 eV screening cutoff): 11 min on 16 vCPUs (AMD EPYC).", "Our DFT code, DD-RSH-CAM single point (56 atoms, 12 k-points): 13 min on 32 vCPUs (AMD EPYC).", "Our DFT code, DD-RSH-CAM's screened stand-in single point with band energies (56 atoms, 12 k-points, bands at 3 k-points): 15 min on 32 vCPUs (AMD EPYC).", "Our DFT code, HSE06 single point with band energies (56 atoms, 12 k-points, bands at 3 k-points): 13 min on 32 vCPUs (AMD EPYC).", "Our DFT code, r²SCAN single point with band energies (56 atoms, 40 k-points, bands at 4 k-points): 27 s on 16 vCPUs (AMD EPYC).", "Our DFT code, r²SCAN DFPT Γ-point phonons, permittivity and Born charges with their ground state (56 atoms, 12 k-points, further k-points of its own for the field's response): 5.2 min on 16 vCPUs (AMD EPYC).", "pydefect, finite-size charge corrections, 18 runs: 2 to 13 s each on 4 vCPUs, summing to 73 s.", "Its runs, timed or not, include those on the perfect crystal, and the semilocal search for the defect's structures."]}}